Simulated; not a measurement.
{"formula": "Fe3Al2Si4", "space_group": "Cmcm", "property": "relaxed structure and ground state", "method": {"name": "HSEsol", "program": "dft", "in_general": "The crystal is relaxed with density functional theory in a plane-wave PAW code, using HSEsol, a hybrid of PBEsol with a quarter of exact exchange at short range, with spin. DFT starts from a learned potential's guess (PET-MAD or PET-OMat) where that lies near the starting structure, and from the starting structure too where the guess goes far. A few collinear magnetic orders are tried wherever a moment survives, and the relaxation keeps the starting symmetry unless such an order lowers it. All this is at 0 K, for perfectly ordered crystals, without zero-point energy, spin–orbit coupling, a Hubbard U or long-range dispersion forces. Here r²SCAN relaxes each crystal first and searches its magnetic orders. HSEsol then relaxes it again on a coarser k-mesh, and its energy is corrected to the usual mesh by the change that r²SCAN shows between the two. In HSE06, where we tested it, that leaves an error of about 2 meV per atom in an insulator, and up to 20 in a metal. Where both functionals give a crystal no moments and a gap of over 0.15 eV, and r²SCAN shows that the coarser mesh displaces its structure, that is corrected in the same way.", "caveats": ["HSEsol keeps HSE06's screening length, which HSE06's authors chose partly by its agreement with 13 solids' measured band gaps."]}, "notes": ["HSEsol began from r²SCAN's result, and ran on a coarser k-mesh. Its energy is corrected to the usual mesh by the change that r²SCAN shows between the two, which in a metal leaves it uncertain by 5 to 20 meV per atom."], "structure": {"cell": {"a": 3.571, "b": 12.021, "c": 9.89}, "sites": [["Fe", "4c", 0, 0.1457, 0.25], ["Fe", "8f", 0, 0.3491, 0.1262], ["Al", "8f", 0, 0.4436, 0.609], ["Si", "4c", 0, 0.7571, 0.25], ["Si", "4c", 0, 0.9524, 0.25], ["Si", "8f", 0, 0.1811, 0.0139]], "relaxed_in": "HSEsol", "starting_structure": "a measured one from the Crystallography Open Database", "before_relaxation": {"space_group": "Cmcm", "cell": {"a": 3.669, "b": 12.385, "c": 10.147}, "sites": [["Fe", "4c", 0, 0.1472, 0.25], ["Fe", "8f", 0, 0.351, 0.1254], ["Al", "8f", 0, 0.4425, 0.6086], ["Si", "4c", 0, 0.7604, 0.25], ["Si", "4c", 0, 0.9552, 0.25], ["Si", "8f", 0, 0.1809, 0.015]]}}, "values": {"volume_Å3_per_atom": 11.79, "density_g_per_cm3": 5.22, "formation_energy_eV_per_atom": -0.113, "band_gap_eV": 0.0, "magnetic_order": "none"}, "measured": ["Measured at 293 K: a = 3.669 Å, b = 12.385 Å and c = 10.147 Å (Yanson et al., Acta Crystallographica C, 1996; COD 2005762). The relaxed volume is 7.9% smaller. In the measured cell, the relaxed fractional coordinates put every atom within 0.05 Å of its measured place."], "notes_on_the_results": {"notes": ["Relaxed Fe₃Al₂Si₄: space group Cmcm, 18 atoms in the primitive cell, 11.79 Å³ per atom, 5.22 g/cm³", "Neighbours: Fe1 has 5 Si (2 at 2.23, 1 at 2.32 and 2 at 2.37 Å), 4 Al at 2.51 Å and 2 Fe at 2.73 Å. Fe2 has 7 Si at 2.29 to 2.50 Å, 2 Fe at 2.45 and 2.73 Å and 2 Al at 2.50 and 2.59 Å. Al has 4 Fe (1 at 2.50, 2 at 2.51 and 1 at 2.59 Å), 5 Si (2 at 2.51, 2 at 2.59 and 1 at 2.79 Å) and 2 Al at 2.55 and 2.79 Å. Si1 has 6 Fe (2 at 2.23 and 4 at 2.43 Å), 3 Si (1 at 2.35 and 2 at 2.71 Å) and 2 Al at 2.79 Å. Si2 has 5 Fe (1 at 2.32 and 4 at 2.50 Å), 1 Si at 2.35 Å and 4 Al at 2.59 Å. Si3 has 4 Fe (2 at 2.29, 1 at 2.31 and 1 at 2.37 Å), 3 Si (2 at 2.45 and 1 at 2.71 Å) and 2 Al at 2.51 Å.", "Formation energy: −0.113 eV per atom, from ferromagnetic bcc Fe (space group Im-3m), fcc Al (space group Fm-3m) and Si (space group Fd-3m).", "Magnetism: no moments. No lower state with moments came from a search in r²SCAN, or from a start with high spins in HSEsol.", "r²SCAN had relaxed the crystal to 12.18 Å³ per atom.", "Band gap (HSEsol): none, so it is a metal."]}, "run_times": {"this_calculation": ["r²SCAN single point, 4 runs (18 atoms): from 8 s (81 k-points) to 21 s (81 k-points, spin-polarised) on 4 vCPUs (AMD EPYC), summing to 53 s.", "r²SCAN single point, 15 runs: from 9 s to 53 s (both of those: 18 atoms, 180 k-points, spin-polarised, light settings) on 16 vCPUs, summing to 4.7 min.", "r²SCAN relaxation, 5 runs (18 atoms, 180 k-points): from 15 s (7 steps) to 54 s (spin-polarised, 8 steps) on 16 vCPUs (AMD EPYC), summing to 2.9 min.", "r²SCAN single point, 3 runs (18 atoms, 144 k-points, spin-polarised, light settings): 34 s to 2.1 min each on 16 vCPUs (AMD EPYC), summing to 4.3 min.", "HSEsol single point, 3 runs (18 atoms, 81 k-points): from 86 s to 5.0 min (spin-polarised) on 16 vCPUs (AMD EPYC), summing to 9.2 min.", "HSEsol relaxation (18 atoms, 81 k-points, 5 steps): 4.7 min on 16 vCPUs (AMD EPYC).", "Together these used 7.0 vCPU-hours."]}}